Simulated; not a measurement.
{"material": "amorphous SiO₂/largely crystalline HfO₂ with an oxide layer of 50% Gd and 50% Sm", "family": "dipole layers between amorphous silica and largely crystalline hafnia", "design": {"dopant": "Sm", "codopant": "Gd", "share": 50}, "added_cations_1e14_per_cm2": {"Gd": 3.63, "Sm": 3.63}, "method": "Learned potentials made this structure. NEP89 quenched the two films, and PET-MAD relaxed them, and then, with every mass set to 25 u, melted the middle of the stack at 5000 K, held it at 3200 K for 4.5 ps, cooled it to 1400 K in 9 ps and then to 100 K, and relaxed it. r²SCAN in VASP at 420 eV (PAW, Γ point, dipole correction) then relaxed it for up to 12 steps, towards 0.12 eV/Å. Atoms tagged 0 stayed where the potentials put them, and those tagged 2 moved as one body. A threshold shift is the vacuum step of a blank, which is the same stack with a layer of HfO₂, less this stack's. The learned potential is poor for open 4f shells, so it melted Y in place of Gd, and only the DFT relaxation tells the two apart. There Gd is trivalent, with its 4f electrons held in the core, so their levels are left out of the gap. The learned potential is poor for open 4f shells, so it melted Y in place of Sm, and only the DFT relaxation tells the two apart. There Sm is trivalent, with its 4f electrons held in the core, so their levels are left out of the gap. Our DFT code has no PAW file of Eu, Gd or Yb with 4f in the core, so VASP calculated these cells. The undoped ones are our DFT code's.", "check_against_measurements": "This method missed its check: for six elements, differences between mean shifts were 0.32 V off, where 0.25 was allowed and predicting no change gives 0.44. That supports a large change's direction, and not its size. The other quantities are unchecked. Measured with Gd alone, in other stacks: about −0.35 V from a cap of unknown dose, though +0.11 V without the gate's silicon overlayer (Caraveo-Frescas et al., Applied Physics Letters, 2012). No measured shift was compared for Sm.", "limits": "There is no silicon channel, gate metal or fixed charge, and the layer was put at the interface by hand. The potentials have no explicit long-range electrostatics. PET-MAD's energies favour large dipoles more than r²SCAN's do, so it probably exaggerates differences between layers. The slab's free faces can set its gap. The melt's height is fixed by an assumed volume for each oxide, which the added thickness mostly repeats.", "note": "This is one small glass. Its step scatters from glass to glass by 0.6 to 1.2 V, depending on the layer, so only the mean of many is a prediction. A state's shares are of its weight inside VASP's PAW spheres, and another division would give other shares.", "caution": "Some of these results are doubtful; see the notes after them.", "zero_of_the_shifts": "The blank only adds HfO₂ to HfO₂, which should shift nothing, yet its vacuum step lies 0.26 ± 0.05 V from that of the stack with no layer, for an unknown cause. So the zero of these shifts is unsure by about that much, and those from the blank were mostly more negative than the measured ones.", "threshold_shift_of_all_cells_V": {"mean": -0.564, "standard_error": 0.083, "cells": 127, "mean_from_the_stack_with_no_layer": -0.296}, "r2SCAN": {"vacuum_step_hafnia_less_silica_eV": -1.412, "slab_gap_eV": 4.063, "highest_filled_state_shares": {"Si": 0.0, "O": 0.91, "Hf": 0.06, "Gd": 0.02, "Sm": 0.0}, "lowest_empty_state_shares": {"Si": 0.0, "O": 0.16, "Hf": 0.82, "Gd": 0.01, "Sm": 0.0}, "threshold_shift_V": -0.383, "largest_force_left_eV_per_angstrom": 0.19, "dopants": {"Gd": {"effective_coordination_number": 4.77, "oxygen_bond_angstrom": 2.224, "share_of_its_oxygens_on_Si": 0.52, "share_of_its_oxygens_on_Hf": 0.43}, "Sm": {"effective_coordination_number": 5.36, "oxygen_bond_angstrom": 2.328, "share_of_its_oxygens_on_Si": 0.58, "share_of_its_oxygens_on_Hf": 0.42}}, "Si_O_Si_bridges": 41, "oxygens_on_one_Si": 14, "O_O_bonds": 0}, "structure_from_the_learned_potentials": {"cell_angstrom": [10.5, 10.5, 29.0], "elements": "Si O O Si O O Si O O O O O O O O O O O Si Si O Si O O O O Si Si O O Si O O Si Si O Si O Si Si O O O O Si Si O O O O O O O Si Si O O O Si Si Si O O Si O O O Si O O O Si O O O O Hf O O O O Hf O O O O Hf O O O O O O Hf O Hf O O Hf O O O O Hf Hf Hf Hf Hf O Hf Hf Hf Hf O Hf Hf Hf O Hf O O O O Hf O Hf O O O O O O O O O O Hf O O Hf O Hf O O O O O Gd O Sm O Sm O Gd Gd O O O O O Gd Sm Sm O", "tags": "00100110100011011001000010011011101100100111100001101101110010010111010111121121111211222212122221221222112121112122112211122111221212221122211211111111111111111111", "positions_angstrom": [[9.808, 4.388, 5.922], [6.827, 3.411, 7.716], [10.103, 6.11, 12.662], [0.954, 9.727, 6.369], [6.502, 7.398, 5.373], [4.898, 6.48, 9.751], [2.844, 4.445, 9.021], [2.878, 5.903, 8.278], [8.486, 7.572, 9.694], [0.759, 0.532, 5.384], [5.803, 4.938, 5.925], [9.678, 7.114, 7.377], [2.853, 3.903, 13.373], [4.08, 10.303, 10.972], [9.866, 4.404, 7.537], [3.296, 8.406, 9.288], [0.475, 1.378, 11.491], [4.779, 7.23, 7.21], [6.358, 0.833, 6.357], [0.034, 10.495, 10.701], [8.28, 4.0, 5.528], [10.03, 7.358, 5.814], [0.396, 3.266, 5.429], [7.738, 0.859, 7.256], [6.363, 4.385, 10.072], [0.888, 8.255, 5.688], [6.811, 3.658, 6.119], [9.812, 4.787, 11.766], [1.462, 9.914, 10.155], [4.859, 0.7, 7.073], [10.38, 3.961, 9.002], [4.237, 7.696, 14.06], [4.896, 3.962, 15.215], [3.263, 0.778, 7.508], [5.776, 3.397, 8.93], [2.815, 4.553, 10.656], [3.914, 7.117, 8.553], [10.159, 9.804, 7.391], [3.381, 3.525, 14.944], [6.037, 6.415, 6.568], [4.265, 3.652, 8.535], [0.062, 3.613, 12.761], [5.752, 1.89, 9.755], [1.48, 3.661, 8.696], [5.763, 5.746, 10.915], [0.844, 1.93, 6.234], [7.196, 6.24, 7.727], [6.655, 10.052, 5.376], [10.175, 5.834, 5.247], [3.953, 2.388, 11.502], [10.448, 5.028, 10.276], [2.39, 1.992, 6.797], [2.642, 8.331, 12.004], [4.251, 1.29, 10.345], [7.415, 8.677, 5.77], [9.93, 9.483, 11.745], [9.337, 2.901, 9.579], [3.279, 1.188, 9.066], [9.21, 0.554, 7.903], [8.287, 7.394, 8.145], [10.205, 1.964, 12.8], [6.299, 2.237, 5.512], [8.869, 8.301, 5.126], [2.845, 9.212, 10.651], [10.222, 1.77, 7.434], [8.296, 4.346, 11.777], [3.229, 1.945, 15.305], [3.616, 3.94, 11.917], [7.6, 8.695, 7.413], [9.33, 0.328, 9.545], [2.43, 9.941, 7.037], [2.719, 8.173, 13.67], [1.041, 8.418, 18.224], [6.64, 3.583, 17.326], [5.974, 7.905, 19.369], [6.289, 9.024, 23.863], [7.717, 4.13, 15.684], [2.922, 7.924, 19.922], [2.79, 9.027, 23.865], [10.034, 0.244, 19.91], [7.973, 8.699, 18.156], [9.842, 9.522, 18.309], [8.943, 3.083, 19.115], [4.535, 6.622, 21.86], [8.162, 5.63, 18.293], [3.871, 8.401, 17.227], [4.533, 2.624, 23.436], [9.787, 6.586, 23.821], [1.037, 9.346, 22.051], [2.787, 3.772, 23.874], [5.974, 7.37, 16.208], [6.284, 1.331, 23.807], [4.137, 5.612, 18.054], [2.787, 10.461, 22.331], [1.029, 1.376, 21.852], [6.289, 10.462, 22.334], [4.533, 1.371, 21.851], [2.715, 2.789, 20.084], [9.788, 10.466, 22.337], [9.789, 9.029, 23.869], [10.017, 5.425, 20.172], [4.538, 9.344, 22.045], [8.037, 1.375, 21.855], [4.539, 7.878, 23.441], [1.095, 1.54, 19.657], [7.129, 3.748, 19.212], [1.034, 2.624, 23.441], [2.704, 4.16, 18.516], [6.282, 3.772, 23.864], [1.003, 6.907, 19.757], [7.91, 7.082, 19.615], [9.976, 4.538, 18.24], [8.04, 7.878, 23.442], [4.708, 0.02, 18.425], [6.285, 5.212, 22.34], [2.786, 5.213, 22.347], [4.489, 6.6, 19.75], [7.459, 5.54, 14.467], [1.038, 7.88, 23.446], [9.785, 1.333, 23.812], [4.1, 2.745, 17.989], [2.73, 0.22, 20.221], [6.473, 10.407, 16.159], [9.787, 5.216, 22.348], [8.04, 6.624, 21.859], [2.832, 9.418, 18.568], [9.709, 7.963, 19.85], [6.186, 2.206, 19.917], [8.038, 4.098, 22.054], [8.041, 9.347, 22.049], [2.753, 5.388, 20.228], [2.787, 6.585, 23.817], [9.808, 10.273, 16.427], [2.783, 1.33, 23.802], [1.036, 4.099, 22.059], [6.29, 6.582, 23.812], [5.989, 8.932, 17.402], [6.289, 5.404, 20.21], [4.532, 4.095, 22.049], [8.035, 2.626, 23.441], [9.784, 3.775, 23.874], [4.349, 1.614, 19.664], [1.198, 5.682, 18.139], [1.033, 6.627, 21.863], [4.894, 4.922, 12.061], [2.399, 4.491, 15.852], [2.252, 9.517, 14.417], [5.432, 1.932, 16.325], [9.69, 4.447, 16.134], [0.665, 5.17, 14.484], [7.37, 2.293, 15.078], [8.331, 0.25, 14.755], [0.937, 3.07, 18.297], [1.42, 0.506, 15.632], [7.815, 2.52, 10.897], [7.85, 8.863, 13.647], [6.655, 6.769, 11.752], [1.584, 0.454, 17.945], [8.637, 1.563, 12.64], [0.065, 1.441, 14.27], [6.411, 7.329, 14.007], [3.852, 6.551, 16.034], [8.759, 7.765, 11.802], [1.908, 6.914, 14.394]]}, "structure_after_r2SCAN": {"cell_angstrom": [10.5, 10.5, 29.0], "elements": "Si O O Si O O Si O O O O O O O O O O O Si Si O Si O O O O Si Si O O Si O O Si Si O Si O Si Si O O O O Si Si O O O O O O O Si Si O O O Si Si Si O O Si O O O Si O O O Si O O O O Hf O O O O Hf O O O O Hf O O O O O O Hf O Hf O O Hf O O O O Hf Hf Hf Hf Hf O Hf Hf Hf Hf O Hf Hf Hf O Hf O O O O Hf O Hf O O O O O O O O O O Hf O O Hf O Hf O O O O O Gd O Sm O Sm O Gd Gd O O O O O Gd Sm Sm O", "tags": "00100110100011011001000010011011101100100111100001101101110010010111010111121121111211222212122221221222112121112122112211122111221212221122211211111111111111111111", "positions_angstrom": [[9.808, 4.388, 5.922], [6.827, 3.411, 7.716], [10.341, 6.167, 12.535], [0.954, 9.727, 6.369], [6.502, 7.398, 5.373], [4.877, 6.467, 9.733], [2.858, 4.445, 8.997], [2.878, 5.903, 8.278], [8.507, 7.62, 9.669], [0.759, 0.532, 5.384], [5.803, 4.938, 5.925], [9.678, 7.114, 7.377], [2.886, 3.926, 13.334], [4.05, 10.308, 10.973], [9.866, 4.404, 7.537], [3.344, 8.444, 9.23], [0.68, 1.392, 11.379], [4.779, 7.23, 7.21], [6.358, 0.833, 6.357], [0.085, 10.528, 10.66], [8.28, 4.0, 5.528], [10.03, 7.358, 5.814], [0.396, 3.266, 5.429], [7.738, 0.859, 7.256], [6.354, 4.39, 10.054], [0.888, 8.255, 5.688], [6.811, 3.658, 6.119], [9.978, 4.907, 11.585], [1.448, 9.857, 10.06], [4.859, 0.7, 7.073], [10.457, 3.987, 8.958], [4.292, 7.77, 13.894], [4.975, 4.15, 15.083], [3.263, 0.778, 7.508], [5.77, 3.38, 8.923], [2.81, 4.551, 10.629], [3.914, 7.117, 8.553], [10.159, 9.804, 7.391], [3.514, 3.51, 14.846], [6.037, 6.415, 6.568], [4.265, 3.652, 8.535], [0.233, 3.696, 12.471], [5.755, 1.879, 9.735], [1.527, 3.63, 8.639], [5.768, 5.759, 10.876], [0.844, 1.93, 6.234], [7.196, 6.24, 7.727], [6.655, 10.052, 5.376], [10.175, 5.834, 5.247], [3.985, 2.404, 11.482], [10.559, 5.184, 10.09], [2.39, 1.992, 6.797], [2.624, 8.255, 11.883], [4.258, 1.288, 10.338], [7.415, 8.677, 5.77], [9.987, 9.626, 11.81], [9.475, 2.942, 9.651], [3.281, 1.192, 9.064], [9.21, 0.554, 7.903], [8.287, 7.394, 8.145], [10.423, 2.073, 12.639], [6.299, 2.237, 5.512], [8.869, 8.301, 5.126], [2.84, 9.204, 10.588], [10.222, 1.77, 7.434], [8.431, 4.558, 11.619], [3.489, 1.907, 15.071], [3.631, 3.955, 11.877], [7.6, 8.695, 7.413], [9.356, 0.354, 9.543], [2.43, 9.941, 7.037], [2.748, 8.135, 13.54], [1.096, 8.378, 17.971], [6.681, 3.481, 17.171], [6.026, 7.864, 19.177], [6.29, 8.981, 23.563], [7.602, 4.165, 15.481], [2.93, 7.878, 19.692], [2.792, 8.984, 23.565], [10.059, 0.182, 19.628], [8.027, 8.62, 17.927], [9.877, 9.445, 18.064], [8.982, 3.003, 18.94], [4.536, 6.578, 21.561], [8.172, 5.548, 18.062], [3.975, 8.282, 17.127], [4.535, 2.58, 23.137], [9.788, 6.542, 23.522], [1.038, 9.303, 21.752], [2.788, 3.729, 23.575], [6.08, 7.291, 16.087], [6.286, 1.287, 23.508], [4.193, 5.494, 17.87], [2.789, 10.418, 22.032], [1.031, 1.332, 21.552], [6.29, 10.418, 22.035], [4.534, 1.328, 21.552], [2.704, 2.745, 19.813], [9.79, 10.422, 22.038], [9.79, 8.986, 23.57], [10.02, 5.378, 19.906], [4.539, 9.301, 21.746], [8.039, 1.331, 21.556], [4.54, 7.834, 23.142], [1.096, 1.502, 19.386], [7.169, 3.671, 19.036], [1.036, 2.58, 23.142], [2.706, 4.1, 18.236], [6.283, 3.729, 23.565], [1.033, 6.844, 19.474], [7.957, 7.011, 19.36], [9.971, 4.44, 18.011], [8.041, 7.834, 23.142], [4.75, -0.004, 18.157], [6.287, 5.169, 22.041], [2.787, 5.17, 22.048], [4.503, 6.572, 19.484], [7.679, 5.594, 14.23], [1.039, 7.836, 23.147], [9.786, 1.29, 23.513], [4.099, 2.696, 17.748], [2.752, 0.174, 19.959], [6.589, 10.32, 15.995], [9.788, 5.172, 22.048], [8.042, 6.58, 21.56], [2.869, 9.359, 18.348], [9.754, 7.891, 19.57], [6.177, 2.138, 19.655], [8.039, 4.054, 21.755], [8.043, 9.303, 21.75], [2.738, 5.358, 19.945], [2.789, 6.541, 23.518], [9.926, 10.254, 16.222], [2.784, 1.287, 23.503], [1.038, 4.056, 21.76], [6.292, 6.538, 23.513], [6.047, 8.867, 17.242], [6.285, 5.348, 19.943], [4.534, 4.051, 21.75], [8.037, 2.583, 23.142], [9.786, 3.731, 23.574], [4.334, 1.575, 19.401], [1.166, 5.625, 17.847], [1.034, 6.583, 21.564], [4.906, 4.938, 12.028], [2.469, 4.316, 15.836], [2.237, 9.484, 14.24], [5.522, 1.79, 16.198], [9.574, 4.304, 15.97], [0.674, 5.076, 14.413], [7.302, 2.34, 14.831], [8.43, 0.289, 14.56], [0.941, 3.005, 18.022], [1.543, 0.553, 15.451], [7.856, 2.648, 10.904], [7.848, 8.93, 13.501], [6.656, 6.803, 11.663], [1.678, 0.43, 17.729], [8.846, 1.689, 12.551], [0.324, 1.741, 14.153], [6.465, 7.36, 13.89], [3.922, 6.421, 15.822], [8.866, 7.775, 11.782], [2.011, 6.856, 14.306]]}, "notes_on_the_results": {"known_limit": "Where our DFT code holds a lanthanide's 4f shell in the core, it uses pslibrary's PAW files with an added f projector. That projector was set by agreement with VASP, so a repeat in VASP isn't wholly independent. "}, "run_times": ["melt and quench of 2 cells with the learned potential PET-MAD, 64 runs (164 atoms): 3,923 to 6,856 s each on 4 vCPUs (AMD EPYC).", "r²SCAN relaxation in VASP, 127 runs (164 atoms): 1,276 to 7,498 s each on 16 vCPUs (AMD EPYC, Intel Xeon).", "HSE06 single point in VASP, 4 runs (164 atoms): 1,474 to 2,266 s each on 16 vCPUs (AMD EPYC)."]}